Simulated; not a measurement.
{"formula": "Sr2PbO4", "space_group": "Pbam", "property": "band gap", "method": {"name": "HSE06, without phonons or spin–orbit coupling, but for the values that name the coupling", "program": "dft", "known_error": "In our tests on 150 semiconductors to which it gave 1 to 4 eV, HSE06 missed the measured gap by 0.3 eV on average, and was up to about 1 eV too narrow in ionic ones."}, "notes": ["The change that spin–orbit coupling makes to the gap is from HSE06 made self-consistent with it.", "Coordinates of k are in the reciprocal axes of the conventional cell."], "caution": "The crystal's structure or ground state is in some doubt; see the notes after the results.", "structure": {"cell": {"a": 6.168, "b": 10.132, "c": 3.512}, "sites": [["Sr", "4g", 0.0742, 0.3191, 0], ["Pb", "2b", 0, 0, 0.5], ["O", "4g", 0.2247, 0.0508, 0], ["O", "4h", 0.1329, 0.8072, 0.5]], "relaxed_in": "r²SCAN", "starting_structure": "a measured one from the Crystallography Open Database"}, "values": {"band_gap_eV": 2.63, "gap_type": "indirect", "valence_top_at": "zone-boundary point k = (0, 0, 0.5)", "conduction_bottom_at": "Γ", "least_direct_gap_eV": 2.84, "least_direct_gap_at": "Γ", "band_gap_with_spin_orbit_eV": 2.64, "least_direct_gap_with_spin_orbit_eV": 2.84}, "measured": ["The measured optical gap is about 1.75 eV, at room temperature, by diffuse reflectance, on a powder, taken here to be of the form with space group Pbam (Zhao et al., “A new Pb(IV)-based photocathode material Sr₂PbO₄ with good light harvesting ability”).", "A measured optical gap includes the effect of vibrations, which usually narrow it, by as much as 1 eV in the widest gaps. The exciton's binding lowers it too, and only some calculations include that. It can lie above a calculated one where the gap is indirect or forbidden, or where it is read from a Tauc plot, which depends on the kind of transition that is assumed."], "ground_state": {"method": "r²SCAN", "program": "dft", "energy_above_hull_meV_per_atom": 0, "band_gap_eV": 1.87, "band_gap_with_spin_orbit_eV": 1.88, "magnetic_order": "none"}, "notes_on_the_results": {"notes": ["The remaining notes are on the crystal's structure and ground state.", "Learned potentials relaxed some other structures of this formula and put them higher, and DFT didn't calculate them, so one may still be lower."]}, "run_times": {"this_property": ["HSE06 single point (14 atoms, 48 k-points): 15 s on 16 vCPUs (Intel Xeon).", "HSE06 single point with band energies (14 atoms, 30 k-points, bands at 1 k-point): 24 s on 16 vCPUs (Intel Xeon).", "HSE06+SOC single point with band energies (14 atoms, 30 k-points, bands at 1 k-point): 85 s on 16 vCPUs (AMD EPYC).", "Together these used 33 vCPU-minutes."]}}